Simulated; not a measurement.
{"formula": "Ca8Mg2Ga", "space_group": "C2/m", "property": "magnetic ground state among collinear orders", "method": {"name": "r²SCAN", "program": "dft", "known_error": "On metals with no moment on V to Ni or in an f shell in our tests, it told rightly whether a magnet has a net moment or is an antiferromagnet in 4 of 7, gave moments to 7 of 18 that have no magnetic order, and made weak magnets' moments several times too large. Its competing phases and elements may have used any of our builds. Put on one zero, their energies agreed within 0.13 meV per atom in nine of ten, but about one magnetic run in fifty ended in another state."}, "notes": ["The moments are spins alone, and a site's is that within a sphere whose radius is about 0.4 of its atom's shortest bond."], "caution": "Some of these results are doubtful; see the notes after them.", "values": {"magnetic_order": "ferromagnetic", "kind_of_order_is_decided_in_this_method": false, "net_moment_μB_per_formula_unit": 0.43, "magnetisation_T": 0.013, "site_moments_μB": {"Mg": 0.06, "Ga": 0.09}, "spin_polarisation_at_fermi_level_percent": -11, "list_of_orders": [{"order": "parallel spins", "energy_meV_per_magnetic_atom": -1.9}, {"order": "no moments", "energy_meV_per_magnetic_atom": 0}]}, "structure": {"cell": {"a": 19.355, "b": 5.62, "c": 7.529, "beta": 109.17}, "sites": [["Ca", "4i", 0.094, 0, 0.4272], ["Ca", "4i", 0.1528, 0, 0.9561], ["Ca", "4i", 0.2964, 0, 0.7108], ["Ca", "4i", 0.4811, 0, 0.2125], ["Mg", "4i", 0.3207, 0, 0.2928], ["Ga", "2a", 0, 0, 0]], "relaxed_in": "r²SCAN", "starting_structure": "a calculated one from the Alexandria database"}, "ground_state": {"method": "r²SCAN", "program": "dft", "energy_above_hull_meV_per_atom": 46}, "notes_on_the_results": {"notes": ["By their coarse meshes of k-points, the list's energies can be several meV off.", "The polarisation is averaged over about 0.1 eV, and is negative since it favours the minority spin.", "The magnetic order is undecided, since the lowest states are too close to rank with confidence. One of them has no moments, and the values are for another. DFT often gives a metal weak moments that the real one lacks, so this one's may not be real.", "This is the lowest state found from seven collinear starts. The list's distances and energies, per Mg or Ga atom, are from rougher runs with fewer k-points, on the structure relaxed from parallel spins. With the two compared states relaxed and with the full k-points, the best other state lies 0.9 meV per Mg or Ga atom higher."]}}